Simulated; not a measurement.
{"formula": "Mn2PdAu", "space_group": "Pmmm", "property": "orbital make-up of the electronic states", "method": {"name": "r²SCAN, with Löwdin's projections of the states", "program": "our DFT code", "known_error": "In our tests on 61 crystals, our DFT code and VASP agreed within 0.05 eV on a centre and 1 point on a share nine times in ten, but another choice of orbitals often changes a share by 10 to 60% of itself, and typically moves a centre by 0.1 eV, or by 0.3 for an early metal's d and 0.7 for a metal's p."}, "notes": ["Our DFT code projects the states on free atoms' orbitals, made orthogonal by Löwdin's method, and our own script averages over energy, so counts and shares are approximate.", "A shell's centre is the mean energy of the middle 80% of its filled states, over all its element's atoms, and its marks are the means around their 10% and 90% points. Its count includes its share of the bonds, so a formally empty shell has one too.", "Energies are from the Fermi level, and states are counted down to −12 eV. A shell may have gaps between its marks, so its centre is a mean and needn't be a level. Weight in a distant band can pull a mark far out, and the centre too.", "Densities of states are of both spins, and are converged to about 5%, except beside narrow peaks and in dips. Those at the Fermi level are averaged over about 0.1 eV, so beside a steep edge they take in its tail.", "These states are calculated without spin–orbit coupling, which would split Au 5d.", "The remaining notes are on the crystal's structure and ground state.", "r²SCAN can give a metal moments that are too large, or that the real one lacks, and can choose the wrong order.", "r²SCAN's large moments on Mn made several metals' volumes over 5% too large in our tests."], "caution": "Some of these results are doubtful; see the notes after them.", "values": {"filled_shells": {"Mn 3d": {"electrons_per_atom": 5.5, "centre_eV": -3.31, "lower_mark_eV": -5.3, "upper_mark_eV": -1.7}, "Pd 4d": {"electrons_per_atom": 9.4, "centre_eV": -3.37, "lower_mark_eV": -5.0, "upper_mark_eV": -1.9}, "Au 5d": {"electrons_per_atom": 9.7, "centre_eV": -5.19, "lower_mark_eV": -6.4, "upper_mark_eV": -3.1}}, "states_at_the_fermi_level_per_eV_per_atom": 0.33, "mean_states_per_eV_per_atom_in_ranges_from_the_fermi_level": {"−1.5 to 0 eV": 0.37, "−0.3 to 0 eV": 0.34, "0 to 0.3 eV": 0.34, "0 to 1.5 eV": 0.51}, "shares_at_the_fermi_level_percent": {"Mn 3d": 31, "Pd 4d": 9, "Au 5d": 5, "the rest": 55}, "states_at_the_fermi_level_per_eV_per_atom_of_its_element": {"Mn 3d": 0.2, "Pd 4d": 0.11, "Au 5d": 0.064}}, "structure": {"cell": {"a": 2.92, "b": 3.339, "c": 6.438}, "sites": [["Mn", "2q", 0, 0, 0.2385], ["Pd", "1f", 0.5, 0.5, 0], ["Au", "1h", 0.5, 0.5, 0.5]], "relaxed_in": "r²SCAN", "starting_structure": "a calculated one from the Alexandria database"}, "ground_state": {"method": "r²SCAN", "program": "our DFT code", "energy_above_hull_meV_per_atom": 29, "magnetic_order": "antiferromagnetic"}, "notes_on_the_results": {"notes": ["Within 1.5 eV of the Fermi level the density of states, per eV and atom and averaged over about 0.1 eV, is highest (0.91) at the upper end of that range. Within 1.5 eV of the Fermi level it is lowest (0.33) at the Fermi level.", "The rest of the states lies in shells that aren't named, such as most elements' outer s, or in no orbital, as between the atoms. At the Fermi level it is so large that the named shells are a poor description. Most metals' empty p shells aren't projected on, so their neighbours' counts and shares take in part of that weight.", "The remaining notes are on the crystal's structure and ground state.", "The crystal's relaxation began in space group P4/mmm with 4 atoms in the primitive cell, and didn't keep that symmetry."]}, "run_times": {"this_property": ["Our DFT code, r²SCAN single point with density of states (8 atoms, 396 k-points, 2,200-point k-mesh for the density of states, spin-polarised): 72 s on 16 vCPUs (AMD EPYC)."]}}